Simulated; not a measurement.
{"formula": "Mg5SeS4", "space_group": "I4/mmm", "property": "vacancy", "of": {"defect": "S vacancy", "site": ["S", "4e", 0, 0, 0.1018], "charge": 0}, "method": {"name": "r²SCAN supercell, relaxed in a fixed cell", "program": "dft", "known_error": "In 25 pure metals the vacancy's energy was 0.3 eV from the measured one on average and up to 1.1 eV off, and five vacancies other than O's in compounds with a gap were 0.2 to 1.1 eV too low; no alloy or metallic compound was checked, and of magnetic compounds only two oxides, whose O vacancies were 0.3 and 0.9 eV too high."}, "notes": ["It is in a supercell of 90 atoms that repeats every 11.2 Å.", "In the compound the chemical potential of S is at most its element's, and wherever it is lower, the vacancy costs less by as much.", "Only the neutral defect was calculated, though in a crystal with a gap a charged one may cost less.", "An element's sites are numbered in the order in which the structure lists them.", "The remaining notes are on the crystal's structure and ground state.", "The gap in r²SCAN is typically 20 to 30% too narrow, by our tests."], "values": {"formation_energy_with_its_atom_put_in_its_element_eV": 4.79, "the_same_with_no_atom_moved_eV": 4.86, "element_as": "orthorhombic S₈ (space group Fddd)", "change_of_net_moment_muB": 0.0}, "structure": {"cell": {"a": 3.722, "c": 26.274}, "sites": [["Mg", "2a", 0, 0, 0], ["Mg", "4e", 0, 0, 0.2003], ["Mg", "4e", 0, 0, 0.3964], ["Se", "2b", 0, 0, 0.5], ["S", "4e", 0, 0, 0.1018], ["S", "4e", 0, 0, 0.2989]], "relaxed_in": "r²SCAN", "starting_structure": "a calculated one from the Alexandria database"}, "ground_state": {"method": "r²SCAN", "program": "dft", "energy_above_hull_meV_per_atom": 13, "magnetic_order": "none"}, "notes_on_the_results": {"notes": ["Of the sites that DFT relaxed, the cheapest is S1.", "Relaxing moves the nearest atoms: 6 Mg by between 0.70 Å inwards and 0.03 Å outwards. The distances that shorten by 0.4 Å or more, to under 3.6 Å, are 4 Mg–Mg from 3.79 to 3.35 Å.", "The crystal's gap in r²SCAN is 3.22 eV, and the vacancy leaves 2.0 electrons in it, about 1.4 eV above the valence band.", "A learned potential (PET-OMat) gave DFT its first guesses. It also pushed the atoms around this vacancy to look for other minima, and the lowest that it reached in that way led DFT to the form that counts. Such a search can miss a still lower one. Also relaxed: S1 from its first guess, 0.03 eV higher (its largest move is Mg's 0.12 Å and its highest filled level lies about 1.7 eV above the valence band); S2, 0.03 eV higher (its largest move is Mg's 0.17 Å and its highest filled level lies about 1.6 eV above the valence band)."]}, "run_times": {"this_property": ["The learned potential PET-OMat, relaxations of a supercell with a vacancy (89 atoms, 2 defect positions): 41 s on 16 vCPUs (AMD EPYC).", "r²SCAN relaxation in a fixed cell, 5 runs (9 k-points): from 31 s (89 atoms, 5 steps) to 49 s (89 atoms, 7 steps) on 16 vCPUs (AMD EPYC), summing to 3.4 min.", "r²SCAN single point, 13 runs (89 atoms, 9 k-points): from 19 s to 63 s (spin-polarised) on 16 vCPUs (AMD EPYC), summing to 8.4 min.", "r²SCAN single point (10 atoms, 81 k-points): 6 s on 4 vCPUs (AMD EPYC).", "Together these used 3.3 vCPU-hours.", "Its runs, timed or not, include those on the perfect crystal, but not any shared ones behind its element's energy."]}}